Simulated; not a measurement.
{"formula": "V5Mo4Cr2", "space_group": "P-1", "property": "electric field gradients and quadrupole couplings", "method": {"name": "r²SCAN", "program": "dft", "known_error": "In our tests on 74 crystals, none a known magnet or with a U, 83 quadrupole couplings lay typically 10% from the measured ones, but small ones can be far off, and in four salts with nearly degenerate d orbitals Fe's Mössbauer splittings were mostly 1.6 to 3 times too large."}, "notes": ["The gradients are for atoms at rest. Vzz is the tensor's principal value of largest size. A coupling is the size of eQVzz/h, for the isotope's tabulated quadrupole moment Q (Stone, IAEA, INDC(NDS)-0833, 2021). A site's number counts its element's sites in the structure's order.", "The gradients are those of the magnetic state, whose order, uneven filling of the orbitals or slight distortion can give a site a gradient or an asymmetry that the structure's symmetry forbids. Where it makes a site's atoms differ, the largest is given. An NQR line leaves out the hyperfine field of that order, which would split it.", "The remaining notes are on the crystal's structure and ground state.", "r²SCAN puts the magnetic metals Cr, Fe and Co too low in energy beside many of their compounds, so one that has been made can seem unstable, most of all where that element is among its competing phases.", "r²SCAN can give a metal moments that are too large, or that the real one lacks, and can choose the wrong order."], "caution": "Some of these results are doubtful; see the notes after them.", "values": {"sites": {"V1": {"Vzz_1e21_V_per_m2": -0.35, "asymmetry": 0.47, "Vzz_axis": "at 16° to its shortest bond (to Mo)", "isotope": "51V", "quadrupole_coupling_size_MHz": 0.438, "highest_NQR_line_MHz": 0.092}, "V2": {"Vzz_1e21_V_per_m2": 0.54, "asymmetry": 0.31, "Vzz_axis": "at 17° to its shortest bond (to V)", "isotope": "51V", "quadrupole_coupling_size_MHz": 0.681, "highest_NQR_line_MHz": 0.145}, "V3": {"Vzz_1e21_V_per_m2": 0.56, "asymmetry": 0.66, "Vzz_axis": "at 30° to its shortest bond (to V)", "isotope": "51V", "quadrupole_coupling_size_MHz": 0.704, "highest_NQR_line_MHz": 0.144}, "Mo1": {"Vzz_1e21_V_per_m2": -0.92, "asymmetry": 0.91, "isotope": "95Mo", "quadrupole_coupling_size_MHz": 0.488, "highest_NQR_line_MHz": 0.131}, "Mo2": {"Vzz_1e21_V_per_m2": null}, "Cr": {"Vzz_1e21_V_per_m2": 0.68, "asymmetry": 0.27, "isotope": "53Cr", "quadrupole_coupling_size_MHz": 2.48, "highest_NQR_line_MHz": 1.25}}}, "structure": {"cell": {"a": 2.656, "b": 6.526, "c": 9.01, "alpha": 92.17, "beta": 95.43, "gamma": 97.62}, "sites": [["V", "1a", 0, 0, 0], ["V", "2i", 0.3637, 0.2658, 0.8155], ["V", "2i", 0.4527, 0.0844, 0.2749], ["Mo", "2i", 0.1789, 0.6412, 0.9095], ["Mo", "2i", 0.275, 0.4538, 0.364], ["Cr", "2i", 0.0913, 0.8259, 0.4551]], "relaxed_in": "r²SCAN", "starting_structure": "a calculated one from the Alexandria database"}, "ground_state": {"method": "r²SCAN", "program": "dft", "energy_above_hull_meV_per_atom": 83, "magnetic_order": "antiferromagnetic"}, "notes_on_the_results": {"notes": ["In 10²¹ V/m², Vzz comes out as +0.37 (asymmetry 0.97) at Mo2. That isn't given as a value, since it changes much with the k-points.", "At V1, a coarser mesh of k-points changes the gradient by 16%.", "At V2, a coarser mesh of k-points changes the gradient by 7%.", "At V3, a coarser mesh of k-points changes the gradient by 8%.", "By Löwdin's projections, V1's d orbitals hold 3.97 electrons, and dxy + dx²−y² − (dxz + dyz)/2 − dz² is −0.02, with z along the axis of Vzz; V2's d orbitals hold 3.95 electrons, and dxy + dx²−y² − (dxz + dyz)/2 − dz² is −0.01, with z along the axis of Vzz; V3's d orbitals hold 3.95 electrons, and dxy + dx²−y² − (dxz + dyz)/2 − dz² is −0.03, with z along the axis of Vzz. These counts move charge from anions to cations, so they compare only between sites with like neighbours, and to about 0.03 electron. A positive imbalance makes Vzz more positive, but uneven p orbitals, which aren't counted, often outweigh it.", "At Mo1 and Cr, a coarser mesh of k-points may change the gradient by up to a quarter, or by 0.04 × 10²¹ V/m² where it is small.", "Where the asymmetry is near 1, Vzz's sign and axis say little."]}, "run_times": {"this_property": ["r²SCAN single point with electric field gradients, 2 runs (22 atoms, spin-polarised): 2.2 min (320 k-points) and 6.8 min (672 k-points) on 16 vCPUs (AMD EPYC).", "r²SCAN single point (22 atoms, 320 k-points, spin-polarised): 3.0 min on 16 vCPUs (AMD EPYC).", "Together these used 3.2 vCPU-hours."]}}